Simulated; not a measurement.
{"material": "amorphous SiO₂/largely crystalline HfO₂ with an oxide layer of 50% Al and 50% In", "family": "dipole layers between amorphous silica and largely crystalline hafnia", "design": {"dopant": "Al", "codopant": "In", "share": 50}, "added_cations_1e14_per_cm2": {"Al": 3.63, "In": 3.63}, "method": "Learned potentials made this structure. NEP89 quenched the two films, and PET-MAD relaxed them, and then, with every mass set to 25 u, melted the middle of the stack at 5000 K, held it at 3200 K for 4.5 ps, cooled it to 1400 K in 9 ps and then to 100 K, and relaxed it. r²SCAN at 500 eV (PAW, Γ point, dipole correction) then relaxed it for up to 12 steps, towards 0.12 eV/Å. Atoms tagged 0 stayed where the potentials put them, and those tagged 2 moved as one body. The undoped stacks' and crystalline oxides' values were calculated beforehand in the DFT code, with the same PAW files. A threshold shift is the vacuum step of a blank, which is the same stack with a layer of HfO₂, less this stack's.", "check_against_measurements": "This method missed its check: for six elements, differences between mean shifts were 0.32 V off, where 0.25 was allowed and predicting no change gives 0.44. That supports a large change's direction, and not its size. The other quantities are unchecked. Measured with Al alone, in other stacks: +40 mV for each 10¹⁴/cm² (Suarez-Segovia et al., IEEE Electron Device Letters), and +0.12 V for 0.56 nm of its oxide (Zheng et al., IEEE Transactions on Electron Devices, 2022). No measured shift was compared for In.", "limits": "There is no silicon channel, gate metal or fixed charge, and the layer was put at the interface by hand. The potentials have no explicit long-range electrostatics. PET-MAD's energies favour large dipoles more than r²SCAN's do, so it probably exaggerates differences between layers. The slab's free faces can set its gap. The melt's height is fixed by an assumed volume for each oxide, which the added thickness mostly repeats.", "note": "This is one small glass. Its step scatters from glass to glass by 0.6 to 1.2 V, depending on the layer, so only the mean of many is a prediction. A state's shares are as the DFT code divides it among the atoms, and another division would give other shares.", "zero_of_the_shifts": "The blank only adds HfO₂ to HfO₂, which should shift nothing, yet its vacuum step lies 0.26 ± 0.05 V from that of the stack with no layer, for an unknown cause. So the zero of these shifts is unsure by about that much, and those from the blank were mostly more negative than the measured ones.", "threshold_shift_of_all_cells_V": {"mean": 0.037, "standard_error": 0.075, "cells": 128, "mean_from_the_stack_with_no_layer": 0.302}, "r2SCAN": {"vacuum_step_hafnia_less_silica_eV": -1.966, "slab_gap_eV": 3.505, "highest_filled_state_shares": {"O": 0.95, "Si": 0.01, "Hf": 0.02, "In": 0.01, "Al": 0.02}, "lowest_empty_state_shares": {"O": 0.52, "Si": 0.03, "Hf": 0.08, "In": 0.35, "Al": 0.02}, "threshold_shift_V": 0.373, "largest_force_left_eV_per_angstrom": 0.077, "dopants": {"Al": {"effective_coordination_number": 4.09, "oxygen_bond_angstrom": 1.785, "share_of_its_oxygens_on_Si": 0.21, "share_of_its_oxygens_on_Hf": 0.79}, "In": {"effective_coordination_number": 4.63, "oxygen_bond_angstrom": 2.119, "share_of_its_oxygens_on_Si": 0.33, "share_of_its_oxygens_on_Hf": 0.53}}, "Si_O_Si_bridges": 43, "oxygens_on_one_Si": 10, "O_O_bonds": 0}, "structure_from_the_learned_potentials": {"cell_angstrom": [10.5, 10.5, 28.0], "elements": "O O O Si O Si O Si O O O Si Si O Si O Si O O Si O O O Si Si O O O Si Si O Si O Si O Si O Si O Si O O Si O Si O O O O Si O O O O O O O O O O Si O Si O Si O O O O O Si O O O O O Hf O Hf Hf Hf Hf O O O O Hf O O Hf O O Hf O O Hf O O Hf O O O Hf O O O O Hf O Hf Hf O O O Hf O Hf O Hf O Hf O O Hf O O O O O O O O O O Hf Hf O Hf O Hf O O Hf O O In O O Al O Al O O Al O O O In In O O In Al O", "tags": "00010110010111000001011011011100011010101001101101001010110000110101000111112111221121212222221222112111212122122211121211122221211211212212211211111111111111111111", "positions_angstrom": [[5.747, 2.725, 7.403], [1.735, 3.892, 5.435], [0.318, 4.396, 7.581], [6.14, 3.168, 8.91], [6.294, 5.914, 7.264], [3.507, 3.849, 10.458], [2.22, 4.024, 9.471], [0.259, 4.372, 5.954], [9.318, 0.576, 5.173], [6.364, 5.504, 13.156], [5.131, 6.697, 5.168], [9.99, 8.664, 11.325], [0.893, 4.826, 9.03], [10.319, 2.417, 11.822], [8.843, 1.992, 5.833], [10.344, 5.91, 5.551], [7.461, 5.685, 8.366], [9.013, 8.357, 5.813], [1.593, 8.544, 7.537], [6.896, 8.043, 10.413], [6.5, 4.325, 5.213], [5.84, 8.904, 9.448], [10.201, 10.169, 11.936], [5.953, 2.95, 5.814], [1.619, 7.985, 9.068], [7.088, 6.573, 9.704], [3.918, 0.04, 8.4], [10.175, 4.492, 10.063], [8.174, 2.643, 15.643], [4.346, 8.97, 8.738], [9.634, 3.344, 5.343], [9.035, 6.769, 6.015], [1.346, 0.962, 8.206], [10.081, 4.033, 11.631], [6.313, 3.072, 12.218], [6.416, 5.857, 5.634], [0.45, 8.58, 10.014], [2.049, 9.017, 6.055], [6.437, 1.897, 9.88], [10.226, 0.905, 8.236], [8.61, 4.371, 12.22], [4.352, 7.884, 7.506], [3.193, 3.701, 6.163], [1.34, 6.39, 9.063], [7.207, 4.178, 13.028], [0.735, 9.336, 5.197], [3.1, 8.404, 9.627], [3.473, 5.016, 11.586], [9.304, 1.963, 7.402], [6.564, 1.648, 11.491], [8.743, 6.346, 7.588], [9.842, 10.011, 7.51], [0.746, 4.812, 12.389], [4.4, 3.028, 5.25], [8.414, 8.546, 10.8], [3.531, 5.275, 6.644], [4.896, 3.992, 9.568], [3.395, 2.369, 11.088], [7.236, 1.981, 5.498], [2.794, 10.474, 6.162], [9.833, 9.723, 5.91], [7.792, 6.409, 5.06], [9.594, 1.053, 11.338], [8.045, 1.086, 11.793], [3.943, 6.858, 6.27], [9.705, 0.982, 9.738], [7.516, 4.09, 8.682], [0.041, 7.583, 12.463], [2.828, 7.73, 5.457], [3.059, 2.506, 7.285], [2.815, 0.906, 7.515], [6.069, 8.028, 11.848], [2.77, 7.534, 12.064], [9.956, 5.991, 15.481], [10.301, 8.612, 16.787], [3.823, 10.402, 17.086], [0.475, 5.718, 22.51], [7.231, 2.771, 17.009], [5.559, 9.226, 17.216], [0.283, 4.883, 16.935], [2.226, 8.382, 21.405], [7.474, 5.719, 22.51], [6.869, 5.517, 17.935], [5.972, 0.26, 18.527], [7.476, 6.971, 20.926], [8.416, 1.108, 15.259], [9.224, 8.382, 21.408], [5.755, 2.827, 19.25], [7.473, 4.247, 21.122], [5.722, 3.131, 21.412], [0.474, 9.497, 21.122], [9.223, 4.571, 22.937], [7.476, 0.466, 22.516], [7.472, 1.72, 20.934], [1.719, 6.338, 17.27], [0.475, 0.466, 22.516], [5.729, 9.819, 22.937], [2.224, 4.569, 22.94], [0.035, 7.712, 14.868], [8.996, 8.868, 14.516], [7.477, 9.5, 21.119], [4.11, 5.158, 18.592], [7.724, 7.048, 18.758], [4.419, 7.581, 14.159], [5.719, 1.763, 22.888], [6.382, 9.722, 15.445], [2.223, 7.011, 22.878], [0.391, 7.644, 18.46], [5.724, 7.014, 22.88], [3.973, 5.718, 22.508], [5.517, 4.157, 17.651], [3.971, 4.245, 21.12], [9.222, 9.818, 22.94], [9.226, 1.761, 22.888], [8.545, 9.803, 16.154], [9.245, 8.345, 19.358], [2.532, 0.237, 15.493], [2.222, 1.759, 22.891], [4.077, 1.252, 18.733], [5.722, 4.573, 22.934], [0.385, 1.667, 18.587], [3.856, 1.858, 14.867], [3.928, 2.667, 17.404], [2.222, 3.128, 21.415], [0.474, 6.97, 20.925], [3.975, 6.971, 20.925], [2.227, 9.816, 22.935], [3.588, 10.005, 13.62], [9.227, 7.012, 22.882], [2.184, 0.983, 19.11], [2.213, 8.153, 19.269], [0.474, 1.718, 20.933], [0.93, 3.468, 18.244], [1.779, 8.956, 14.961], [9.222, 3.131, 21.414], [3.85, 7.022, 18.843], [3.971, 1.72, 20.933], [5.727, 8.382, 21.406], [9.65, 6.041, 18.268], [3.977, 0.466, 22.515], [3.979, 9.498, 21.122], [9.158, 2.74, 19.343], [7.576, 1.672, 18.787], [0.474, 4.246, 21.123], [1.75, 3.795, 15.623], [3.33, 6.357, 15.671], [9.031, 0.556, 17.921], [4.301, 7.661, 16.98], [3.414, 3.248, 15.817], [5.527, 0.606, 12.205], [1.497, 6.353, 12.451], [4.48, 4.649, 15.838], [1.864, 6.633, 14.204], [2.859, 8.341, 13.63], [9.722, 3.2, 15.9], [1.482, 1.384, 14.063], [1.046, 1.158, 16.572], [4.749, 6.415, 12.334], [5.7, 9.408, 13.493], [5.674, 7.989, 19.186], [7.496, 3.548, 14.512], [3.464, 1.495, 12.845], [0.699, 2.38, 15.273], [7.484, 8.447, 17.331]]}, "structure_after_r2SCAN": {"cell_angstrom": [10.5, 10.5, 28.0], "elements": "O O O Si O Si O Si O O O Si Si O Si O Si O O Si O O O Si Si O O O Si Si O Si O Si O Si O Si O Si O O Si O Si O O O O Si O O O O O O O O O O Si O Si O Si O O O O O Si O O O O O Hf O Hf Hf Hf Hf O O O O Hf O O Hf O O Hf O O Hf O O Hf O O O Hf O O O O Hf O Hf Hf O O O Hf O Hf O Hf O Hf O O Hf O O O O O O O O O O Hf Hf O Hf O Hf O O Hf O O In O O Al O Al O O Al O O O In In O O In Al O", "tags": "00010110010111000001011011011100011010101001101101001010110000110101000111112111221121212222221222112111212122122211121211122221211211212212211211111111111111111111", "positions_angstrom": [[5.747, 2.725, 7.403], [1.735, 3.892, 5.435], [0.318, 4.396, 7.581], [6.143, 3.18, 8.894], [6.294, 5.914, 7.264], [3.511, 3.849, 10.385], [2.244, 4.081, 9.398], [0.259, 4.372, 5.954], [9.318, 0.576, 5.173], [6.332, 5.538, 13.029], [5.131, 6.697, 5.168], [9.979, 8.686, 11.249], [0.892, 4.852, 9.01], [10.235, 2.423, 11.809], [8.843, 1.992, 5.833], [10.344, 5.91, 5.551], [7.461, 5.685, 8.366], [9.013, 8.357, 5.813], [1.593, 8.544, 7.537], [6.902, 8.062, 10.349], [6.5, 4.325, 5.213], [5.87, 8.925, 9.375], [10.17, 10.164, 11.92], [5.953, 2.95, 5.814], [1.633, 8.009, 9.066], [7.078, 6.57, 9.694], [3.918, 0.04, 8.4], [10.172, 4.484, 10.018], [8.153, 2.626, 15.443], [4.359, 8.982, 8.714], [9.634, 3.344, 5.343], [9.035, 6.769, 6.015], [1.346, 0.962, 8.206], [10.042, 4.033, 11.577], [6.29, 3.089, 12.096], [6.416, 5.857, 5.634], [0.467, 8.669, 9.965], [2.049, 9.017, 6.055], [6.431, 1.876, 9.81], [10.226, 0.905, 8.236], [8.569, 4.427, 12.102], [4.352, 7.884, 7.506], [3.193, 3.701, 6.163], [1.304, 6.423, 9.103], [7.167, 4.211, 12.894], [0.735, 9.336, 5.197], [3.12, 8.417, 9.611], [3.458, 4.941, 11.587], [9.304, 1.963, 7.402], [6.535, 1.643, 11.418], [8.743, 6.346, 7.588], [9.842, 10.011, 7.51], [0.725, 4.773, 12.344], [4.4, 3.028, 5.25], [8.417, 8.572, 10.71], [3.531, 5.275, 6.644], [4.919, 4.037, 9.54], [3.386, 2.33, 10.898], [7.236, 1.981, 5.498], [2.794, 10.474, 6.162], [9.833, 9.723, 5.91], [7.792, 6.409, 5.06], [9.55, 1.043, 11.325], [7.996, 1.053, 11.753], [3.943, 6.858, 6.27], [9.692, 0.977, 9.73], [7.516, 4.09, 8.682], [0.019, 7.555, 12.336], [2.828, 7.73, 5.457], [3.059, 2.506, 7.285], [2.815, 0.906, 7.515], [6.056, 8.049, 11.761], [2.731, 7.481, 11.912], [9.916, 5.976, 15.272], [10.234, 8.62, 16.56], [3.742, 10.404, 16.886], [0.39, 5.744, 22.256], [7.181, 2.725, 16.783], [5.488, 9.241, 17.036], [0.248, 4.898, 16.734], [2.141, 8.408, 21.151], [7.389, 5.745, 22.256], [6.853, 5.504, 17.666], [5.884, 0.265, 18.348], [7.391, 6.997, 20.672], [8.433, 1.108, 15.016], [9.139, 8.408, 21.154], [5.694, 2.851, 19.005], [7.388, 4.273, 20.868], [5.637, 3.157, 21.158], [0.389, 9.523, 20.868], [9.138, 4.597, 22.683], [7.391, 0.492, 22.262], [7.387, 1.746, 20.68], [1.693, 6.342, 17.092], [0.39, 0.491, 22.262], [5.644, 9.845, 22.684], [2.14, 4.595, 22.686], [-0.044, 7.706, 14.651], [8.871, 8.81, 14.303], [7.392, 9.526, 20.865], [4.106, 5.175, 18.334], [7.655, 7.048, 18.51], [4.373, 7.603, 13.997], [5.634, 1.789, 22.635], [6.323, 9.8, 15.288], [2.138, 7.037, 22.624], [0.32, 7.664, 18.242], [5.639, 7.04, 22.626], [3.888, 5.744, 22.254], [5.493, 4.154, 17.389], [3.886, 4.271, 20.866], [9.137, 9.843, 22.686], [9.141, 1.787, 22.635], [8.476, 9.794, 15.924], [9.163, 8.364, 19.108], [2.467, 0.236, 15.287], [2.137, 1.785, 22.637], [4.001, 1.274, 18.498], [5.637, 4.599, 22.68], [0.31, 1.687, 18.348], [3.815, 1.836, 14.67], [3.877, 2.682, 17.172], [2.137, 3.154, 21.161], [0.389, 6.996, 20.671], [3.89, 6.997, 20.671], [2.142, 9.842, 22.682], [3.524, 9.99, 13.434], [9.142, 7.038, 22.628], [2.106, 1.014, 18.876], [2.134, 8.193, 19.031], [0.389, 1.744, 20.679], [0.88, 3.484, 18.042], [1.673, 8.986, 14.724], [9.137, 3.156, 21.16], [3.751, 7.018, 18.594], [3.886, 1.746, 20.679], [5.642, 8.408, 21.152], [9.595, 6.055, 18.038], [3.892, 0.492, 22.262], [3.894, 9.524, 20.868], [9.077, 2.752, 19.093], [7.503, 1.654, 18.558], [0.389, 4.271, 20.869], [1.714, 3.802, 15.412], [3.309, 6.338, 15.482], [8.952, 0.547, 17.698], [4.223, 7.692, 16.76], [3.374, 3.243, 15.585], [5.474, 0.62, 12.097], [1.478, 6.307, 12.335], [4.457, 4.631, 15.585], [1.832, 6.644, 14.068], [2.799, 8.334, 13.457], [9.688, 3.202, 15.719], [1.444, 1.403, 13.846], [0.988, 1.175, 16.348], [4.723, 6.423, 12.196], [5.64, 9.427, 13.362], [5.584, 7.994, 18.945], [7.461, 3.57, 14.361], [3.396, 1.474, 12.66], [0.654, 2.396, 15.049], [7.404, 8.434, 17.096]]}, "run_times": ["melt and quench of 2 cells with the learned potential PET-MAD, 64 runs (164 atoms): 1,983 to 5,738 s each on 4 vCPUs (AMD EPYC, Intel Xeon).", "r²SCAN relaxation, 128 runs (164 atoms): 97 to 1,461 s each on 16 vCPUs (AMD EPYC, Intel Xeon).", "HSE06 single point, 4 runs (164 atoms): 412 to 609 s each on 16 vCPUs (AMD EPYC)."]}